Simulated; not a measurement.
{"formula": "FrNiO2", "space_group": "C2/m", "property": "electric field gradients and quadrupole couplings", "method": {"name": "r²SCAN+U (U = 2.4 eV on Ni)", "program": "our DFT code", "known_error": "In our tests on 74 crystals, none a known magnet or with a U, 83 quadrupole couplings lay typically 10% from the measured ones, but small ones can be far off, and in four salts with nearly degenerate d orbitals Fe's Mössbauer splittings were mostly 1.6 to 3 times too large."}, "notes": ["The gradients are for atoms at rest. Vzz is the tensor's principal value of largest size. A coupling is the size of eQVzz/h, for the isotope's tabulated quadrupole moment Q (Stone, IAEA, INDC(NDS)-0833, 2021). A site's number counts its element's sites in the structure's order.", "The gradient at Ni is less sure than the known error says. In our repeats of gradients over 0.3 × 10²¹ V/m² that passed our other checks, our DFT code's and VASP's sizes differed by over a quarter at 17 of 48 sites of Ni and 12 of 44 of Ir, against 4% of all others.", "We haven't compared a gradient at Fr with measurement, so the known error doesn't cover it.", "The gradients are those of the magnetic state, whose order, uneven filling of the orbitals or slight distortion can give a site a gradient or an asymmetry that the structure's symmetry forbids. Where it makes a site's atoms differ, the largest is given. An NQR line leaves out the hyperfine field of that order, which would split it.", "The values leave out spin–orbit coupling.", "The remaining notes are on the crystal's structure and ground state.", "Rough estimates, from structures that learned potentials relaxed, put some other structures of this formula higher, and DFT didn't calculate them.", "Nearly all the compounds of Fr from which the hull is built are copies of like elements' compounds, so a missing competing phase is likelier than usual.", "In our tests on oxides, the gap in r²SCAN with a U missed measured ones by 0.5 eV on average, and was about as often too wide as too narrow.", "r²SCAN+U can choose the wrong magnetic order, or give one to a crystal that really has none."], "caution": "The crystal's structure or ground state is in some doubt; see the notes after the results.", "structure": {"cell": {"a": 12.273, "b": 5.538, "c": 5.412, "beta": 91.43}, "sites": [["Fr", "4i", 0.1812, 0, 0.2443], ["Ni", "4i", 0.4987, 0, 0.25], ["O", "4i", 0.401, 0, 0.0011], ["O", "4i", 0.4013, 0, 0.5062]], "relaxed_in": "r²SCAN+U (U = 2.4 eV on Ni)", "starting_structure": "a guess, made by putting other elements into another crystal's structure, with its cell estimated from like compounds, by learned potentials and a fit to DFT's volumes"}, "values": {"sites": {"Fr": {"Vzz_1e21_V_per_m2": 17.6, "asymmetry": 0.49}, "Ni": {"Vzz_1e21_V_per_m2": -11.7, "asymmetry": 0.53, "isotope": "61Ni", "quadrupole_coupling_size_MHz": 45.8, "highest_NQR_line_MHz": 24.0}, "O1": {"Vzz_1e21_V_per_m2": -3.44, "asymmetry": 0.73, "Vzz_axis": "along b", "isotope": "17O", "quadrupole_coupling_size_MHz": 2.13, "highest_NQR_line_MHz": 0.59}, "O2": {"Vzz_1e21_V_per_m2": -3.52, "asymmetry": 0.67, "Vzz_axis": "along b", "isotope": "17O", "quadrupole_coupling_size_MHz": 2.18, "highest_NQR_line_MHz": 0.608}}}, "ground_state": {"method": "r²SCAN+U", "program": "our DFT code", "energy_above_hull_meV_per_atom": 0, "magnetic_order": "antiferromagnetic", "kind_of_order_is_decided_in_this_method": false}, "notes_on_the_results": {"notes": ["By Löwdin's projections, O1's p orbital along the axis of Vzz holds 1.79 electrons, and the two across it 1.65 each on average; O2's p orbital along the axis of Vzz holds 1.79 electrons, and the two across it 1.65 each on average. These counts move charge from anions to cations, so they compare only between sites with like neighbours, and to about 0.03 electron. In our tests an imbalance of under 0.2 electron followed the gradient poorly.", "The remaining notes are on the crystal's structure and ground state.", "The magnetic order is undecided, since the lowest states are too close to rank with confidence.", "The gap depends on the order: in r²SCAN+U and on the same k-points, another state, with a net moment of 1.0 μB per formula unit, has a gap that is 0.10 eV narrower.", "The electrons with a U may settle in several states, and this is the lowest that a search found in this cell."]}, "run_times": {"this_property": ["Our DFT code, r²SCAN+U single point with electric field gradients (16 atoms, 120 k-points, spin-polarised): 89 s on 16 vCPUs (Intel Xeon).", "Our DFT code, r²SCAN+U single point (16 atoms, 120 k-points, spin-polarised): 1.9 min on 16 vCPUs (Intel Xeon).", "Together these used 54 vCPU-minutes."]}}